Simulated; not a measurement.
{"formula": "MnPd4Cu4", "space_group": "I4/mmm", "property": "magnetic moments under pressure", "method": {"name": "r²SCAN, from cells of slightly less and more volume with the shape and atoms relaxed, at 0 K", "program": "dft", "known_error": "In our tests of r²SCAN on three strongly magnetic metals, the net moment's fall with pressure was within 12% of the measured one in two of them, but three times too small in YFe₂, and in 29 crystals whose d ln m/d ln V was 1 or more, another meta-GGA found no magnetic order in half, and typically differed by a factor of two in the rest."}, "notes": ["The remaining notes are on the crystal's structure and ground state.", "r²SCAN can give a metal moments that are too large, or that the real one lacks, and can choose the wrong order."], "structure": {"cell": {"a": 7.937, "c": 3.826}, "sites": [["Mn", "2a", 0, 0, 0], ["Pd", "8i", 0.322, 0, 0], ["Cu", "8h", 0.3335, 0.3335, 0]], "relaxed_in": "r²SCAN", "starting_structure": "a calculated one from the Alexandria database"}, "values": {"log_moment_slope_with_log_volume": 0.25, "hydrostatic_bulk_modulus_GPa": 162}, "ground_state": {"method": "r²SCAN", "program": "dft", "energy_above_hull_meV_per_atom": 42, "magnetic_order": "ferromagnetic"}, "notes_on_the_results": {"notes": ["With 2% less and more volume (steps of 0.02 in ln V), and the shape and atoms relaxed, in the same magnetic order, the pressure changes by +3.42 and −3.08 GPa, which is a bulk modulus of 162 GPa. Each 1% of volume changes a by 0.34% and c by 0.33%.", "The integral of the spin density's size, which is 0.56 μB per atom, changes by −0.50% when squeezed and by +0.48% when stretched, so d ln m/d ln V is 0.25. The net moment changes by −0.026 and +0.025 μB per formula unit."]}, "run_times": {"this_property": ["r²SCAN relaxation in a fixed cell, 7 runs (9 atoms, 1,029 k-points, spin-polarised): from 14 s (3 steps) to 19 s (1 step) on 16 vCPUs, summing to 2.0 min."]}}